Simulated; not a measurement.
{"formula": "Sr2CuAgAs2", "space_group": "P-6m2", "property": "elastic stiffness", "method": {"name": "r²SCAN, from the stresses under strains of about 1% with the atoms relaxed, at 0 K", "program": "dft", "known_error": "In our tests of r²SCAN on semiconductors and insulators without moments, the bulk modulus was typically 6% from the measured one (167 crystals), and the shear modulus 4%, mostly too high (57). The strained cells have tetrahedra with Blöchl's correction."}, "notes": ["The constants are the independent ones, in Voigt's notation, with x along a and y in the plane of a and b.", "The first three moduli are a polycrystal's, as Hill's means of Reuss's and Voigt's bounds, and they give the sound speeds and the Debye temperature. The hydrostatic bulk modulus is a single crystal's, in the limit of zero pressure. The minimum conductivity is Cahill's estimate of what vibrations alone would carry in the same solid fully disordered, at high temperature, and isn't the crystal's.", "An elastically stable crystal can still have unstable vibrations."], "caution": "The crystal's structure or ground state is in some doubt; see the notes after the results.", "values": {"bulk_modulus_GPa": 59.0, "shear_modulus_GPa": 38.9, "young_modulus_GPa": 95.6, "poisson_ratio": 0.23, "elastically_stable": true, "elastic_constants_GPa": {"C11": 138, "C12": 46.1, "C13": 26.7, "C33": 81.0, "C44": 33.4}, "density_g_per_cm3": 5.79, "hydrostatic_bulk_modulus_GPa": 56.4, "bulk_modulus_bounds_GPa": [56.4, 61.7], "shear_modulus_bounds_GPa": [38.1, 39.6], "universal_anisotropy_index": 0.29, "bulk_over_shear_modulus": 1.52, "young_moduli_along_x_y_z_GPa": [118, 118, 73.2], "linear_compressibilities_along_x_y_z_per_TPa": [4.04, 4.04, 9.68], "longitudinal_sound_speed_km_per_s": 4.37, "transverse_sound_speed_km_per_s": 2.59, "mean_sound_speed_km_per_s": 2.87, "debye_temperature_K": 297, "minimum_lattice_thermal_conductivity_W_per_m_K": 0.64}, "structure": {"cell": {"a": 4.407, "c": 8.458}, "sites": [["Sr", "2g", 0, 0, 0.2474], ["Cu", "1c", "1/3", "2/3", 0], ["Ag", "1f", "2/3", "1/3", 0.5], ["As", "1d", "1/3", "2/3", 0.5], ["As", "1e", "2/3", "1/3", 0]], "relaxed_in": "r²SCAN", "starting_structure": "a calculated one from the Open Quantum Materials Database"}, "ground_state": {"method": "r²SCAN", "program": "dft", "energy_above_hull_meV_per_atom": 26, "magnetic_order": "none"}, "notes_on_the_results": {"notes": ["The remaining notes are on the crystal's structure and ground state.", "In r²SCAN, a gap as narrow as this crystal's is often half the real one, or less."]}, "run_times": {"this_property": ["r²SCAN relaxation in a fixed cell for the elastic constants, 4 runs (6 atoms, 1,800 k-points): from 9 s (1 step) to 42 s (3 steps) on 16 vCPUs, summing to 97 s."]}}